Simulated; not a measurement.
{"formula": "V6CoAu", "space_group": "Pm-3", "property": "plasma frequency and Fermi velocity", "method": {"name": "r²SCAN", "program": "The DFT code and BoltzTraP2 26.3.1", "known_error": "In our tests on 28 metals, its plasma frequencies missed the measured ones by 13% in the median and were mostly too high, most of all in the magnets Fe and FeSn, at 1.7 and 2.6 times the measured."}, "notes": ["BoltzTraP2 interpolated the bands from 2682 irreducible k-points. The sums over the Fermi surface are at 300 K, without spin–orbit coupling, averaged over magnetic domains. The plasma frequency is Drude's, unscreened. All electrons are taken to have one mean free path λ, which isn't calculated. Correlations that make electrons heavier are left out.", "These are the figures of the magnetic order that is given, and can change much with that order.", "The remaining notes are on the crystal's structure and ground state.", "r²SCAN puts the magnetic metals Cr, Fe and Co too low in energy beside many of their compounds, so one that has been made can seem unstable, most of all where that element is among its competing phases.", "r²SCAN can give a metal moments that are too large, or that the real one lacks, and can choose the wrong order."], "caution": "The crystal's structure or ground state is in some doubt; see the notes after the results.", "structure": {"cell": {"a": 4.749}, "sites": [["V", "6f", 0.2406, 0, 0.5], ["Co", "1a", 0, 0, 0], ["Au", "1b", 0.5, 0.5, 0.5]], "relaxed_in": "r²SCAN", "starting_structure": "a calculated one from the Open Quantum Materials Database"}, "values": {"plasma_frequency_eV": 2.45, "rms_fermi_velocity_1e5_m_per_s": 1.65, "resistivity_times_mean_free_path_1e-16_ohm_m2": 15.3, "spin_polarisation_of_current_percent": -1}, "ground_state": {"method": "r²SCAN", "program": "dft", "energy_above_hull_meV_per_atom": 50, "magnetic_order": "ferrimagnetic", "kind_of_order_is_decided_in_this_method": false}, "notes_on_the_results": {"notes": ["The mean plasma frequency is 1.72 eV for the majority spin and 1.74 eV for the minority spin, which add in squares. In these sums the two spins have 0.53 and 0.60 states per eV and atom, with root-mean-square velocities of 1.69 and 1.61 × 10⁵ m/s. With one relaxation time, the current's spin polarisation is 1%, in favour of the minority spin.", "The remaining notes are on the crystal's structure and ground state.", "The magnetic order is undecided, since the lowest states are too close to rank with confidence.", "In its magnetic order, a distortion shifts atoms by up to 0.02 Å, which is averaged out in the structure that is given."]}, "run_times": {"this_property": ["r²SCAN single point with band energies, 11 runs (8 atoms, 864 k-points, spin-polarised): from 26 s (bands at 120 k-points) to 53 s (bands at 320 k-points) on 16 vCPUs (AMD EPYC), summing to 8.1 min.", "BoltzTraP2, band interpolation and Boltzmann transport, 4 runs (8 atoms): from 6 s (14 bands, 120 irreducible k-points) to 40 s (15 bands, 2,682 irreducible k-points) on 4 vCPUs (Intel Xeon), summing to 61 s.", "Together these used 2.2 vCPU-hours."]}}